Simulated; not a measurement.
{"formula": "CeRhIn", "space_group": "P-62m", "property": "magnetic ground state among collinear orders", "method": {"name": "r²SCAN", "program": "dft", "known_error": "On compounds of Ce, Yb and the actinides in our tests, it told rightly whether a magnet has a net moment or is an antiferromagnet in 29 of 41, and gave moments to 30 of 43 that have no magnetic order."}, "notes": ["The moments are spins alone, and a site's is that within a sphere whose radius is about 0.4 of its atom's shortest bond.", "A label such as Rh2 counts that element's sites, in the structure's order.", "The polarisation is averaged over about 0.1 eV.", "A real form can lie above another if it is made at high pressure or temperature. DFT can also misrank two forms, as r²SCAN puts rutile above anatase, and hcp Co above bcc.", "r²SCAN leaves the 4f electron of trivalent Ce at the Fermi level, which can make an insulator a metal. A partly filled 4f shell has several states in r²SCAN, and a calculation can end in one that is up to 0.1 eV per atom above the lowest.", "r²SCAN can give a metal moments that are too large, or that the real one lacks, and can choose the wrong order.", "The moment on Ce is the spin alone, without the orbital moment, which opposes the spin and is usually larger."], "caution": "Some of these results are doubtful; see the notes after them.", "values": {"magnetic_order": "ferromagnetic", "kind_of_order_is_decided_in_this_method": false, "net_moment_μB_per_formula_unit": 0.92, "magnetisation_T": 0.16, "site_moments_μB": {"Ce": 0.84, "Rh2": -0.06}, "spin_polarisation_at_fermi_level_percent": 52, "list_of_orders": [{"order": "spins opposed in 1/3 of the Ce–Ce pairs at 3.95 Å, none at 4.04 Å and 2/3 at 5.42 Å", "energy_meV_per_magnetic_atom": -1.8}, {"order": "parallel spins", "energy_meV_per_magnetic_atom": 0}, {"order": "spins opposed in none of the Ce–Ce pairs at 3.95 Å, all at 4.04 Å and none at 5.42 Å", "energy_meV_per_magnetic_atom": 2.0}, {"order": "spins opposed in 1/3 of the Ce–Ce pairs at 3.95 Å, all at 4.04 Å and 2/3 at 5.42 Å", "energy_meV_per_magnetic_atom": 2.2}]}, "structure": {"cell": {"a": 7.59, "c": 4.025}, "sites": [["Ce", "3f", 0.4135, 0, 0], ["Rh", "1a", 0, 0, 0], ["Rh", "2d", "1/3", "2/3", 0.5], ["In", "3g", 0.7523, 0, 0.5]], "relaxed_in": "r²SCAN", "starting_structure": "a calculated one from the Materials Project"}, "measured": ["Measurements find no magnetic order, at a low temperature, by magnetic susceptibility (quoted by Gordon et al., Office of Naval Research Technical Report No. 30, 1996)."], "ground_state": {"method": "r²SCAN", "program": "dft", "energy_above_hull_meV_per_atom": 34}, "notes_on_the_results": {"notes": ["By their coarse meshes of k-points, the list's energies can be several meV off.", "The crystal lies 34 meV per atom above another structure of this formula, one built by analogy with a form of LuRhIn, in space group Pnma.", "The magnetic order is undecided, since the lowest states are too close to rank with confidence. One of them has opposed spins and no net moment, and the values are for another.", "This is the lowest state found from nine collinear starts. The list's distances and energies, per Ce, are from rougher runs with fewer k-points, on the structure relaxed from parallel spins. With the two compared states relaxed and with the full k-points, the best other state lies 1.3 meV per Ce higher. The list leaves out further states, from +4.0 up."]}}